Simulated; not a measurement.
{"formula": "CsAl(SO4)2", "space_group": "P-3m1", "property": "large polarons", "method": {"name": "r²SCAN, by Fröhlich's model and Feynman's solution of it, from the band masses, the Born charges and the vibrations at Γ", "program": "dft", "known_error": "In our tests on six simple semiconductors and halides, the electrons' coupling lay within 20% of the value that follows from measurements in five (listed by Devreese, arXiv:cond-mat/0004497) and was half of it in CuCl (whose measured phonon we took from memory), and holes, edges of d or f bands and compounds of Pb, Bi or Po weren't tested."}, "notes": ["Masses are in electron masses, at the polar phonons' energy from each band edge, and α is the Fröhlich coupling. The model leaves out short-range forces, which can trap a carrier whatever its α.", "The remaining notes are on the crystal's structure and ground state.", "The gap in r²SCAN is typically 20 to 30% too narrow, by our tests."], "caution": "Some of these results are doubtful; see the notes after them.", "values": {"electron_frohlich_coupling": null, "electron_polaron_binding_meV": null, "electron_polaron_mass_m_e": null, "hole_frohlich_coupling": null, "hole_polaron_binding_meV": null, "hole_polaron_mass_m_e": null, "mean_longitudinal_polar_phonon_meV": null}, "structure": {"cell": {"a": 5.01, "c": 8.535}, "sites": [["Cs", "1a", 0, 0, 0], ["Al", "1b", 0, 0, 0.5], ["S", "2d", "1/3", "2/3", 0.3111], ["O", "2d", "1/3", "2/3", 0.1412], ["O", "6i", 0.1731, 0.8269, 0.3687]], "relaxed_in": "r²SCAN", "starting_structure": "a calculated one from the Materials Cloud three-dimensional crystals database, as copied in the data set Massive Atomic Diversity"}, "ground_state": {"method": "r²SCAN", "program": "dft", "energy_above_hull_meV_per_atom": 31, "magnetic_order": "none"}, "notes_on_the_results": {"notes": ["A vibration at Γ is imaginary, at 135i cm⁻¹, so the crystal would distort. That vibration's kinetic energy is 100% O.", "ε∞ is 2.29. What follows is for the undistorted crystal, and leaves out any vibration that stays imaginary with the long wave's own field. By the others, 1/ε∞ − 1/ε₀, as a mean over directions, is 0.264. The longitudinal polar modes that screen most lie between 10 and 159 meV. One mean stands for them only roughly. Of all this, only ε∞ counts as a value.", "Electrons, at Γ: the conductivity mass is 0.51, and α uses ⟨√m⟩² = 0.52. Summed over the polar modes, α is 3.42, and with a mean phonon of 52 meV the length √(ħ/2mω) is 11.9 Å. The polaron is bound by 187 meV, and its mass is 1.1. None of these numbers for the electrons counts as a value, since the crystal would distort.", "Holes, at Γ: the conductivity mass is 2.8, and α uses ⟨√m⟩² = 3.8. Summed over the polar modes, α is 9.57, and with a mean phonon of 49 meV the length √(ħ/2mω) is 4.5 Å. The polaron is bound by 620 meV, and its mass is 1800. With the band's anisotropy, the coupling is taken to add to the polaron's mass as α = 14.35 would in a round band. By direction and band, the masses run from about 1.6 to 26 or more, so one mass stands for them only roughly. The polaron's binding and mass are unsure, since so strongly coupled a carrier may well trap itself and hop, which a large polaron's model doesn't describe. None of these numbers for the holes counts as a value, since the crystal would distort.", "The remaining notes are on the crystal's structure and ground state.", "The crystal lies 31 meV per atom above another structure of this formula, one from OQMD in space group P-3."]}, "run_times": {"this_property": ["r²SCAN DFPT Γ-point phonons, permittivity and Born charges with their ground state (12 atoms, 75 k-points, further k-points of its own for the field's response): 42 s on 16 vCPUs (Intel Xeon).", "r²SCAN single point with band energies (12 atoms, 75 k-points, bands at 56 k-points): 14 s on 4 vCPUs (Intel Xeon).", "Together these used 12 vCPU-minutes."]}}